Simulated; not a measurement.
{"material": "amorphous Al₇₁Ge₂₁Si₈ oxide", "family": "silicate glasses and oxynitrides", "design": {"base": "Al", "second": "Si", "second_percent": 8, "third": "Ge", "third_percent": 21, "fourth": null, "fourth_percent": 0, "nitrogen": 0}, "nominal_atomic_percent": {"Al": 26.84, "Ge": 7.94, "O": 62.19, "Si": 3.02}, "method": "One cell of this glass, which learned potentials quenched from the melt and DFT then relaxed. One cell's values scatter about the glass's. Springs kept the hot anions from pairing. So fast a quench leaves more disorder than a real glass has, and the composition may really crystallise or unmix. VASP then calculated the cells in r²SCAN+rVV10 at one k-point, without spin. A cell counts as relaxed if no force is over 0.15 eV/Å. A learned potential proposes how the ions follow a strain or a field, and directions in which it slides are pinned. That can leave one cell's modulus a fifth too high. The moduli are Voigt's averages, an upper bound. Neighbours are counted within 1.32 times the cation's usual distance to its three nearest anions, and their means are over the cations. The mean bond length averages each kind of bond's median. The formation energy is from the elements' crystals and molecules, whose runs had their own cutoff and k-meshes, with no correction. The electrons' responses are plain r²SCAN's. The spectrum is of independent electrons on a finer mesh, with the empty bands raised by HSE06's shift. Tauc's line is fitted where α is 30,000 to 200,000 per cm, and no gap is given where it ends well below the cells' lowest transitions. The index is at 633 nm, from ε∞ in a finite field, with that spectrum's dispersion.", "check_against_measurements": {"summary": "Against measurements on dense films and bulk glasses of oxides and oxynitrides, this method's mean error, and its root-mean-square error in a change, were: density 1% low and 5% (45 cases); Young's modulus 18% low and 21% (29 cases); index 1% high and 3% (34 cases); dielectric constant κ 3% low and 37% (76 cases); Tauc gap 13% low and 23% (31 cases, and 1 with no value). Over amorphous materials of all sorts, they were 1% high and 2% for 50 bond lengths, and 1% high and 13% for 53 coordination numbers. No formation energy or thermal conductivity was compared.", "properties": {"density": {"bar": "met", "least_change_taken_as_resolved": "12%"}, "Young's modulus": {"bar": "missed, with an error in a change of 21% (23% among films), against a bar of 11% and 64% for predicting no change", "least_change_taken_as_resolved": "26%"}, "refractive index": {"bar": "missed, with an error in a change of 4.1% among films, against a bar of 3.5% and 19% for predicting no change", "least_change_taken_as_resolved": "7%"}, "dielectric constant κ": {"bar": "missed, with an error in a change of 37% (45% among films), against a bar of 15% and 90% for predicting no change", "least_change_taken_as_resolved": "45%"}, "Tauc gap": {"bar": "missed, with an error in a change of 23%, against a bar of 9% and 39% for predicting no change", "least_change_taken_as_resolved": "26%"}, "mean bond length": {"bar": "missed, with an error in a change of 2.7% among films, against a bar of 2% and 22% for predicting no change", "least_change_taken_as_resolved": "4%"}, "mean coordination number": {"bar": "missed, with an error in a change of 13% (15% among films), against a bar of 10% and 69% for predicting no change", "least_change_taken_as_resolved": "17%"}}}, "atoms_in_the_cell": {"Al": 28, "Ge": 8, "O": 64, "Si": 3}, "density_g_per_cm3": 3.375, "youngs_modulus_gpa": 94.524, "mean_coordination": 4.385, "mean_bond_length_angstrom": 1.78, "formation_energy_ev_per_atom": -2.834, "static_dielectric_constant": 9.515, "refractive_index": 1.673, "tauc_gap_ev": 4.912, "bulk_modulus_gpa": 88.295, "shear_modulus_gpa": 35.762, "electronic_dielectric_constant": 2.754, "hse06_gap_between_levels_at_gamma_ev": 5.014, "failures": [], "structure_from_the_learned_potential": {"cubic_cell_side_angstrom": 10.638, "positions_angstrom": {"Al": [[8.826, 3.844, 1.625], [5.626, 7.784, 10.23], [8.544, 2.488, 3.801], [4.19, 6.957, 8.156], [5.983, 4.68, 2.619], [4.706, 2.376, 2.984], [2.546, 8.276, 2.267], [2.354, 5.991, 6.476], [6.9, 7.527, 2.516], [2.221, 9.241, 6.971], [2.302, 1.01, 2.551], [5.018, 10.053, 1.724], [7.395, 1.342, 0.787], [3.453, 3.8, 8.509], [3.796, 5.783, 0.76], [8.63, 8.073, 5.673], [5.81, 6.504, 5.326], [5.669, 2.106, 8.443], [8.68, 4.433, 9.309], [0.277, 6.679, 4.075], [7.839, 10.265, 3.169], [6.005, 3.612, 0.144], [10.434, 6.915, 8.33], [8.13, 5.018, 4.755], [3.031, 5.401, 3.693], [6.398, 0.949, 5.531], [7.369, 6.409, 7.699], [8.515, 2.634, 6.982]], "Ge": [[1.068, 3.073, 4.279], [0.65, 3.819, 7.586], [1.368, 3.777, 1.327], [9.976, 10.512, 6.236], [9.713, 10.051, 0.437], [4.826, 3.686, 5.641], [0.172, 9.391, 3.455], [8.513, 7.014, 10.632]], "O": [[8.652, 0.56, 10.471], [9.689, 3.445, 8.24], [8.407, 9.726, 6.187], [4.496, 3.02, 7.201], [8.475, 2.137, 1.962], [8.977, 7.32, 7.412], [1.613, 2.078, 1.361], [7.099, 7.021, 9.541], [2.686, 9.752, 8.799], [9.794, 1.452, 6.844], [3.32, 5.391, 7.889], [0.953, 7.833, 9.197], [4.757, 0.636, 8.224], [1.612, 4.392, 3.097], [10.143, 8.159, 4.733], [7.565, 4.682, 8.004], [4.059, 0.91, 2.332], [8.184, 6.658, 1.626], [4.587, 7.679, 5.064], [9.559, 5.959, 9.634], [9.246, 8.53, 10.379], [4.57, 10.314, 0.061], [4.331, 4.126, 3.184], [1.843, 3.133, 8.585], [2.599, 8.476, 0.537], [3.249, 6.549, 2.311], [5.685, 6.65, 7.207], [5.471, 5.166, 0.977], [9.713, 5.527, 4.267], [2.387, 1.975, 4.033], [6.665, 2.068, 9.976], [0.83, 7.781, 2.744], [1.664, 10.014, 2.664], [7.828, 4.188, 0.177], [2.548, 4.627, 0.39], [6.189, 4.709, 5.336], [4.28, 6.683, 9.958], [5.294, 2.22, 4.705], [1.839, 6.385, 4.797], [4.762, 3.412, 9.554], [4.062, 9.11, 3.031], [10.249, 2.678, 3.524], [3.55, 4.902, 5.388], [0.529, 9.549, 7.061], [5.543, 10.179, 5.045], [7.569, 8.636, 3.7], [10.379, 4.251, 0.979], [7.607, 6.614, 5.585], [0.718, 10.187, 10.552], [5.039, 8.668, 8.776], [6.69, 0.09, 1.898], [5.946, 2.832, 1.787], [6.904, 1.821, 7.059], [5.908, 8.312, 1.236], [2.82, 7.605, 7.163], [9.476, 9.917, 2.268], [7.731, 0.993, 4.31], [2.98, 9.749, 5.497], [8.468, 3.389, 5.41], [6.097, 6.277, 3.423], [7.754, 4.217, 3.107], [10.548, 0.099, 4.562], [0.712, 5.64, 7.423], [1.111, 3.618, 5.918]], "Si": [[1.678, 9.003, 9.984], [4.297, 9.212, 4.723], [4.317, 10.094, 9.156]]}}, "structure_relaxed_by_dft": {"cubic_cell_side_angstrom": 10.635, "positions_angstrom": {"Al": [[8.815, 3.864, 1.629], [5.63, 7.785, 10.221], [8.555, 2.484, 3.806], [4.178, 6.948, 8.153], [5.979, 4.677, 2.622], [4.711, 2.361, 2.983], [2.54, 8.273, 2.264], [2.344, 5.991, 6.475], [6.901, 7.517, 2.522], [2.222, 9.244, 6.971], [2.309, 0.999, 2.554], [5.023, 10.042, 1.721], [7.38, 1.358, 0.8], [3.453, 3.791, 8.495], [3.789, 5.792, 0.76], [8.614, 8.077, 5.668], [5.785, 6.488, 5.329], [5.673, 2.108, 8.437], [8.677, 4.431, 9.31], [0.267, 6.677, 4.073], [7.843, 10.256, 3.173], [5.997, 3.617, 0.136], [10.426, 6.913, 8.324], [8.107, 5.021, 4.758], [3.031, 5.411, 3.698], [6.413, 0.945, 5.529], [7.36, 6.401, 7.678], [8.509, 2.653, 6.983]], "Ge": [[1.082, 3.058, 4.29], [0.655, 3.809, 7.591], [1.365, 3.778, 1.337], [9.974, 10.519, 6.24], [9.707, 10.061, 0.432], [4.831, 3.682, 5.621], [0.171, 9.387, 3.46], [8.51, 7.012, 10.628]], "O": [[8.631, 0.568, 10.474], [9.69, 3.442, 8.25], [8.397, 9.731, 6.186], [4.492, 3.02, 7.186], [8.475, 2.152, 1.964], [8.969, 7.319, 7.408], [1.627, 2.077, 1.37], [7.094, 7.011, 9.532], [2.688, 9.747, 8.797], [9.792, 1.475, 6.83], [3.299, 5.384, 7.888], [0.944, 7.83, 9.193], [4.757, 0.641, 8.217], [1.625, 4.387, 3.109], [10.139, 8.158, 4.741], [7.566, 4.668, 7.995], [4.065, 0.897, 2.328], [8.179, 6.645, 1.628], [4.593, 7.688, 5.063], [9.558, 5.955, 9.628], [9.228, 8.538, 10.374], [4.581, 10.308, 0.058], [4.337, 4.112, 3.201], [1.849, 3.115, 8.592], [2.6, 8.474, 0.534], [3.255, 6.551, 2.316], [5.667, 6.624, 7.207], [5.455, 5.157, 0.981], [9.688, 5.537, 4.268], [2.412, 1.968, 4.037], [6.664, 2.073, 9.968], [0.828, 7.77, 2.742], [1.672, 10.005, 2.668], [7.816, 4.197, 0.176], [2.543, 4.635, 0.397], [6.208, 4.698, 5.333], [4.277, 6.684, 9.954], [5.315, 2.21, 4.695], [1.828, 6.379, 4.797], [4.763, 3.416, 9.539], [4.064, 9.103, 3.024], [10.258, 2.676, 3.531], [3.594, 4.953, 5.386], [0.534, 9.565, 7.073], [5.544, 10.185, 5.031], [7.573, 8.625, 3.706], [10.373, 4.263, 0.993], [7.586, 6.619, 5.596], [0.718, 10.194, 10.544], [5.039, 8.663, 8.763], [6.689, 0.09, 1.909], [5.944, 2.821, 1.774], [6.905, 1.824, 7.054], [5.915, 8.304, 1.236], [2.817, 7.606, 7.16], [9.47, 9.916, 2.268], [7.743, 0.988, 4.31], [2.975, 9.747, 5.489], [8.469, 3.393, 5.405], [6.09, 6.272, 3.43], [7.739, 4.22, 3.105], [10.549, 0.105, 4.562], [0.699, 5.635, 7.418], [1.17, 3.625, 5.93]], "Si": [[1.675, 9.0, 9.977], [4.295, 9.216, 4.713], [4.32, 10.088, 9.149]]}}, "run_times": ["melt and quench on the learned potential PET-MAD-S 1.6 (with VASP's single points, to correct its pressure), 6 runs (98 to 103 atoms): 5,734 to 7,429 s each on 4 vCPUs (AMD EPYC, Intel Xeon).", "r²SCAN+rVV10 relaxation in VASP, 6 runs (98 to 103 atoms): 320 to 557 s each on 16 vCPUs (AMD EPYC, Intel Xeon).", "r²SCAN response to a field in VASP, 4 runs (98 to 103 atoms): 1,063 to 1,901 s each on 16 vCPUs (AMD EPYC).", "r²SCAN+rVV10 force constants in VASP, 4 runs (98 to 103 atoms): 776 to 1,186 s each on 16 vCPUs (AMD EPYC, Intel Xeon).", "r²SCAN+rVV10 elastic constants in VASP, 6 runs (98 to 103 atoms): 1,210 to 2,593 s each on 16 vCPUs (AMD EPYC, Intel Xeon).", "HSE06 levels in VASP, 4 runs (98 to 103 atoms): 159 to 226 s each on 16 vCPUs (AMD EPYC).", "r²SCAN optical spectrum in VASP, 4 runs (98 to 103 atoms): 566 to 707 s each on 16 vCPUs (AMD EPYC, Intel Xeon)."]}